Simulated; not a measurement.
{"property": "core-level binding energies and their shifts (XPS)", "surface": "dried amorphous SiO₂, with strained, exposed Si and 1.4 free OH per nm²", "species": "H2S (hydrogen sulfide), adsorbed whole. Its S is bonded to 1 Si of the surface.", "structure_from": "r²SCAN+rVV10 in our DFT code relaxed it, after a search with a learned potential. It's the lowest structure found in which the adsorbate stays whole, and its reactions, which may lead lower, weren't searched for.", "series": ["Core levels after adsorption of the hydrides of Si, P, S and Cl on dried amorphous SiO₂, with strained, exposed Si and 1.4 free OH per nm², changing the element", "Core levels after adsorption of H2S and the thiols, RSH, on dried amorphous SiO₂, with strained, exposed Si and 1.4 free OH per nm², changing the group R", "Core levels after adsorption of H2S on amorphous SiO₂, changing how the surface is ended"], "slab": "The slab was cut from a glass that the learned potential PET-MAD-S 1.6 quenched from the melt, and that r²SCAN+rVV10 relaxed to zero stress. Its lower part is held, and the cut bonds there are capped with H or OH. That potential chose which silanols to condense, and annealed the top, and r²SCAN+rVV10 then chose among several forms. Here its cell has 58 O, 29 Si, 10 H and S in all, on 1.45 nm², which makes 0.69 of the added species per nm². This is one patch of 1.5 nm² of one glass, whose sites differ from each other and from other patches'. It has strained small rings, and hollows about 5 Å deep. Its two silanols are a vicinal pair, with no hydrogen bond. One top Si is strongly flattened, and may be unusually reactive. The clean face is metastable, as a rearranged form of a slab of 95 atoms lies about 2.4 eV lower in r²SCAN+rVV10.", "definition": "A binding energy is the energy that takes one electron out of that atom's core shell, with the other electrons relaxed and the nuclei held, as in the main line of an X-ray photoelectron spectrum (XPS). It counts from the clean face's vacuum level, with the substrate's own lines held where they are on the clean face, as spectra are aligned in practice. A measured spectrum counts from the sample's Fermi level, and so lies several eV lower, so it's the distances between the lines here, the substrate's included, that compare with one. A shift is this line less the other, so that a positive one is a higher binding energy. Its initial-state part is the change in the depth of the shell's Kohn–Sham level without a hole, and its final-state part is the rest, which is negative where the hole is better screened. Satellites, multiplets and vibrations are left out.", "method": "Plane-wave PAW DFT in VASP 6.6.1, in r²SCAN, HSE06 and PBEsol, all on that one structure, with a cutoff of 450 eV, real-space projectors, Gaussian smearing of 0.05 eV, the Γ point, and the Coulomb kernel cut off across the vacuum. The PAW files are O, Si_GW, H and S_GW. Each energy is the difference of two self-consistent total energies, with and without the hole (ΔSCF). The hole is spherical and has no spin, and the rest of the core is frozen. The runs have no spin. The electron leaves the slab. Our own classical correction turns the thin slab, with a hole in every cell, into a thick solid with one hole. It treats the hole as a charge in a layered dielectric (after Komsa and Pasquarello, Phys. Rev. Lett. 110, 095505, 2013), whose permittivity is the slab's own answer to a field in r²SCAN. With a hole the bands' fillings are held, with few or no empty bands, so VASP's warnings of too few bands and of their order are expected. The energy is minimised until a step gains under 3 meV, or for at most 16 steps (twice, if those still gain over 30), in PBEsol from the ground state's orbitals, and then in each other functional from the last one's. That aims at the state which grows out of the ground state, though where the hole pulls an empty level down, electrons can drift into it. Charges are Bader's, from critic2, and count the hole's own. They're only a rough guide to a shift, since a hole makes its atom's basin swell, and the border between two atoms of one element moves easily. So a species' gain of Bader electrons overstates what the hole draws from the slab, most of all where its atom is bonded to the surface. A bond here is a distance within about 0.4 Å of the sum of two covalent radii.", "scale": "The calculation gives only differences, so each functional is made to match one measured line of each element, which no shift depends on: S 2p3/2 at 170.2 eV in H2S gas (as given by Jolly, 1980); Si 2p3/2 at 107.1 eV in SiH4 gas (our estimate from the 107.3 eV that Ozaki et al., 2016 give for Si 2p, which we take for the doublet's centre); O 1s at 539.9 eV in H2O gas (as given by Ozaki et al., 2016).", "known_errors": "Our lab check was on OH, water and small molecules on oxides, half of them on TiO₂. r²SCAN missed 14 measured shifts between two lines of one element in one sample by 0.30 eV on average, or 11% of their mean size (HSE06 by 0.31 eV and PBEsol by 0.29 eV), and by 1.1 at most, and had the right sign in 14 of the 14 of 0.2 eV or more. It missed 4 distances between lines of unlike elements by 0.34 eV on average, or 0.16% (HSE06 by 0.26 eV and PBEsol by 0.53 eV), and by 0.5 at most. That met our own marks. It had no case like this one, with such a species on this sort of substrate, so these values' errors may be larger. On the molecules by which we chose the PAW files, r²SCAN's shifts differed on average from those of all-electron PySCF, whose whole core relaxes, by 0.29 eV for S (6%; 6 molecules; 0.05 eV in the final-state part alone), 0.18 eV for Si (7%; 6 molecules; 0.11 eV in the final-state part alone) and 0.03 eV for O (2%; 8 molecules; 0.05 eV in the final-state part alone). In tests on a few insulators and semiconductors, a line moved by 0.03 eV on average and 0.16 at most with the holes twice as far apart, at the same coverage (21 holes, in PBEsol); by 0.03 eV on average and 0.10 at most with a thicker slab (9 holes, in PBEsol); by 0.01 eV on average and 0.08 at most with a finer k-mesh (15 holes, in PBEsol); by 0.03 eV on average and 0.13 at most with a cutoff of 600 eV and exact projectors (9 holes, in r²SCAN). Between our thin slabs of one compound, the distance of the substrate's own lines from each other varies by up to about 0.4 eV (0.7 in SrTiO₃). No shift of a surface species from a free molecule was checked against measurements, and such a one also has the error of the face's vacuum level. The lines are for this coverage, and include the field of the species in the other cells. In three PBEsol tests outside metals, a quarter of the coverage moved a line by 0.14 to 0.37 eV, or 14 to 27% of the species' change to the vacuum level. A line also depends on its structure: bonds 0.02 Å shorter moved one molecule's Hf 4f by 0.22 eV.", "substrate": {"about": "Its own lines are of a hole on one atom near the clean slab's middle, which is only 5 Å under its outermost atoms, moved by their initial-state shifts to the mean of that element's atoms there.", "binding_energy_eV": {"Si 2p3/2": {"r²SCAN": 108.81, "HSE06": 108.85, "PBEsol": 108.57}, "O 1s": {"r²SCAN": 538.17, "HSE06": 538.16, "PBEsol": 538.18}}, "standard_deviation_of_those_atoms'_levels_in_r²SCAN_eV": {"Si": 0.18, "O": 0.16}, "electronic_permittivity_in_the_slab's_middle_in_r²SCAN": 2.3, "change_of_the_vacuum_level_from_the_clean_face's_in_r²SCAN_eV": -0.67}, "lines": [{"line": "S 2p3/2", "atom": "S1", "which_is": "S in H2S, bonded to 2 H, and to Si of the surface", "atoms_like_it_with_itself": 1, "bond_lengths_ang": {"H": [1.34, 1.34], "surface Si": [2.41]}, "height_over_the_clean_face's_outermost_heavy_atom_ang": 0.7, "binding_energy_eV": {"r²SCAN": 171.73, "HSE06": 171.77, "PBEsol": 171.61}, "shifts": [{"from": "free H2S's S bonded to 2 H", "eV": {"r²SCAN": 1.53, "HSE06": 1.57, "PBEsol": 1.41}, "initial-state_part_in_r²SCAN_eV": 2.76, "final-state_part_in_r²SCAN_eV": -1.23}], "in_r²SCAN": {"bader_charge_without_and_with_the_hole_e": [-0.03, -0.06], "species'_gain_of_bader_electrons_with_the_hole": 0.18, "correction_for_the_hole's_images_already_included_eV": 2.34}}, {"line": "Si 2p3/2", "atom": "Si2", "which_is": "surface Si bonded to 4 O, and to S of the species", "atoms_like_it_with_itself": 1, "bond_lengths_ang": {"O": [1.68, 1.72, 1.72, 1.73], "species S": [2.41]}, "height_over_the_clean_face's_outermost_heavy_atom_ang": -1.5, "binding_energy_eV": {"r²SCAN": 109.51, "HSE06": 109.62, "PBEsol": 109.24}, "shifts": [{"from": "the substrate's own line", "eV": {"r²SCAN": 0.7, "HSE06": 0.77, "PBEsol": 0.67}, "initial-state_part_in_r²SCAN_eV": 1.04, "final-state_part_in_r²SCAN_eV": -0.34}], "in_r²SCAN": {"bader_charge_without_and_with_the_hole_e": [3.16, 3.1], "correction_for_the_hole's_images_already_included_eV": 2.18}}], "agreement_of_the_functionals": {"shifts_whose_sign_they_agree_on": 2, "shifts_whose_sign_they_disagree_on": 0, "their_mean_span": "0.13 eV, or 12% of the shifts' mean size"}, "clean_face's_top_atoms'_binding_energies_in_r²SCAN_eV": ["Si bonded to 4 O, 1.1 Å deep: 109.34"], "structure": {"about": "In Å, with z along the outward normal. The atoms with lines are numbered, and the rest of the species and the slab's nearest atoms follow.", "cell_ang": [[12.048, 0.0, 0.0], [-0.184, 12.041, 0.0], [0.0, 0.0, 22.0]], "atoms": ["S1 0.00 0.00 0.00", "Si2 -0.90 0.36 -2.20", "H 1.30 0.01 -0.33", "H 0.01 1.26 0.47", "O 0.08 1.36 -3.12", "O -1.58 1.79 -1.53", "O -2.40 -0.47 -2.07", "O 0.09 -0.99 -2.58", "O -2.21 0.84 -4.57", "Si -2.91 2.62 -1.92", "Si 0.19 2.10 -4.54", "Si -4.01 -0.08 -2.24", "Si 1.25 -1.47 -3.64", "O -2.05 -1.78 -4.46", "O -4.11 1.47 -1.66", "Si -3.00 -0.55 -4.85", "H 1.46 4.26 -0.70"]}, "run_times": ["the ground state of a slab in VASP, in PBEsol and then r²SCAN and then HSE06, with its answer to a field (98 atoms): 1,995 s on 16 vCPUs (AMD EPYC).", "a core hole of a slab in VASP, in PBEsol and then r²SCAN and then HSE06, 2 runs (98 atoms): 389 to 473 s each on 16 vCPUs (AMD EPYC)."]}